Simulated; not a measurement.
{"formula": "Fe4Pd15Zn", "space_group": "P4/mmm", "property": "magnetic ground state among collinear orders", "method": {"name": "r²SCAN", "program": "dft", "known_error": "On metals of V to Ni other than oxides and halides in our tests, it told rightly whether a magnet has a net moment or is an antiferromagnet in 82 of 96, made strong magnets' net moments 14% too large on average, and gave moments to 13 of 22 that have no magnetic order. Its competing phases and elements may have used any of our builds. Put on one zero, their energies agreed within 0.13 meV per atom in nine of ten, but about one magnetic run in fifty ended in another state."}, "notes": ["The moments are spins alone, and a site's is that within a sphere whose radius is about 0.4 of its atom's shortest bond.", "A label such as Fe1 counts that element's sites, in the structure's order.", "Moments that are too large can reverse the polarisation's sign, as they do in iron.", "r²SCAN puts the magnetic metals Cr, Fe and Co too low in energy beside many of their compounds, so one that has been made can seem unstable, most of all where that element is among its competing phases.", "In our tests r²SCAN made most magnetic metals' net moments too large, a few by over half. A weak moment can be several times too large, and even a large one may not be real."], "caution": "Some of these results are doubtful; see the notes after them.", "values": {"magnetic_order": "ferromagnetic", "kind_of_order_is_decided_in_this_method": true, "net_moment_μB_per_formula_unit": 18.01, "magnetisation_T": 0.73, "site_moments_μB": {"Fe1": 3.54, "Fe2": 3.55, "Pd1": 0.15, "Pd2": 0.35, "Pd3": 0.33, "Pd4": 0.35, "Pd5": 0.27, "Pd6": 0.35, "Zn": -0.03}, "spin_polarisation_at_fermi_level_percent": -40, "list_of_orders": [{"order": "parallel spins", "energy_meV_per_magnetic_atom": 0}, {"order": "spins opposed in none of the Fe1–Fe1 pairs at 3.86 Å, none of the Fe2–Fe2 pairs at 3.86 Å, none of the Fe1–Fe2 pairs at 3.90 Å and all of the Fe1–Fe1 pairs at 7.64 Å", "energy_meV_per_magnetic_atom": 17.4}, {"order": "spins opposed in none of the Fe1–Fe1 pairs at 3.86 Å, 1/5 of the Fe2–Fe2 pairs at 3.86 Å, none of the Fe1–Fe2 pairs at 3.90 Å and none of the Fe1–Fe1 pairs at 7.64 Å", "energy_meV_per_magnetic_atom": 49}, {"order": "spins opposed in all of the Fe1–Fe1 pairs at 3.86 Å, 4/5 of the Fe2–Fe2 pairs at 3.86 Å, none of the Fe1–Fe2 pairs at 3.90 Å and none of the Fe1–Fe1 pairs at 7.64 Å", "energy_meV_per_magnetic_atom": 128}]}, "structure": {"cell": {"a": 3.863, "c": 19.299}, "sites": [["Fe", "2g", 0, 0, 0.1979], ["Fe", "2g", 0, 0, 0.3999], ["Pd", "1c", 0.5, 0.5, 0], ["Pd", "2e", 0, 0.5, 0.5], ["Pd", "2h", 0.5, 0.5, 0.2014], ["Pd", "2h", 0.5, 0.5, 0.4003], ["Pd", "4i", 0, 0.5, 0.1018], ["Pd", "4i", 0, 0.5, 0.3007], ["Zn", "1a", 0, 0, 0]], "relaxed_in": "r²SCAN", "starting_structure": "a calculated one from the Alexandria database"}, "ground_state": {"method": "r²SCAN", "program": "dft", "energy_above_hull_meV_per_atom": 14}, "notes_on_the_results": {"notes": ["By their coarse meshes of k-points, the list's energies can be several meV off.", "The polarisation is averaged over about 0.1 eV, and is negative since it favours the minority spin.", "This is the lowest state found from 27 collinear starts. The list's distances and energies, per Fe, are from rougher runs with fewer k-points, on the structure relaxed from parallel spins. With the full k-points, and relaxed only where that promised a gain, the best other state lies 12.9 meV per Fe higher. The list leaves out further states, from +53 up."]}}